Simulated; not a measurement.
{"material": "amorphous Zr₅₆La₃₆Hf₈ oxide", "family": "amorphous high-κ oxides", "design": {"base": "Zr", "second": "Hf", "second_percent": 8, "third": "La", "third_percent": 36, "fourth": null, "fourth_percent": 0, "nitrogen": 0}, "nominal_atomic_percent": {"Hf": 2.84, "La": 12.77, "O": 64.54, "Zr": 19.86}, "method": "One cell of this glass, which learned potentials quenched from the melt and DFT then relaxed. One cell's values scatter about the glass's. Springs kept the hot anions from pairing. So fast a quench leaves more disorder than a real glass has, and the composition may really crystallise or unmix. VASP then calculated the cells in r²SCAN+rVV10 at one k-point, without spin. A cell counts as relaxed if no force is over 0.15 eV/Å. A learned potential proposes how the ions follow a strain or a field, and directions in which it slides are pinned. That can leave one cell's modulus a fifth too high. The moduli are Voigt's averages, an upper bound. Neighbours are counted within 1.32 times the cation's usual distance to its three nearest anions, and their means are over the cations. The mean bond length averages each kind of bond's median. The formation energy is from the elements' crystals and molecules, whose runs had their own cutoff and k-meshes, with no correction. The electrons' responses are plain r²SCAN's. The spectrum is of independent electrons on a finer mesh, with the empty bands raised by HSE06's shift. Tauc's line is fitted where α is 30,000 to 200,000 per cm, and no gap is given where it ends well below the cells' lowest transitions. The index is at 633 nm, from ε∞ in a finite field, with that spectrum's dispersion.", "check_against_measurements": {"summary": "Against measurements on dense films and bulk glasses of oxides and oxynitrides, this method's mean error, and its root-mean-square error in a change, were: density 1% low and 5% (45 cases); Young's modulus 18% low and 21% (29 cases); index 1% high and 3% (34 cases); dielectric constant κ 3% low and 37% (76 cases); Tauc gap 13% low and 23% (31 cases, and 1 with no value). Over amorphous materials of all sorts, they were 1% high and 2% for 50 bond lengths, and 1% high and 13% for 53 coordination numbers. No formation energy or thermal conductivity was compared.", "properties": {"density": {"bar": "met", "least_change_taken_as_resolved": "12%"}, "Young's modulus": {"bar": "missed, with an error in a change of 21% (23% among films), against a bar of 11% and 64% for predicting no change", "least_change_taken_as_resolved": "26%"}, "refractive index": {"bar": "missed, with an error in a change of 4.1% among films, against a bar of 3.5% and 19% for predicting no change", "least_change_taken_as_resolved": "7%"}, "dielectric constant κ": {"bar": "missed, with an error in a change of 37% (45% among films), against a bar of 15% and 90% for predicting no change", "least_change_taken_as_resolved": "57%"}, "Tauc gap": {"bar": "missed, with an error in a change of 23%, against a bar of 9% and 39% for predicting no change", "least_change_taken_as_resolved": "26%"}, "mean bond length": {"bar": "missed, with an error in a change of 2.7% among films, against a bar of 2% and 22% for predicting no change", "least_change_taken_as_resolved": "4%"}, "mean coordination number": {"bar": "missed, with an error in a change of 13% (15% among films), against a bar of 10% and 69% for predicting no change", "least_change_taken_as_resolved": "17%"}}}, "known_limit": "In the comparison with measurements, five of nine films with much La or Zr had a calculated κ of 1.6 to 1.8 times the measured one, though two of LaLuO₃ had a third too little. So a rise in κ that comes from adding either may not be real.", "atoms_in_the_cell": {"Hf": 3, "La": 12, "O": 64, "Zr": 20}, "density_g_per_cm3": 5.944, "youngs_modulus_gpa": 110.979, "mean_coordination": 6.543, "mean_bond_length_angstrom": 2.26, "formation_energy_ev_per_atom": -3.712, "static_dielectric_constant": 21.027, "refractive_index": 2.101, "tauc_gap_ev": 5.142, "bulk_modulus_gpa": 105.124, "shear_modulus_gpa": 41.909, "electronic_dielectric_constant": 4.275, "hse06_gap_between_levels_at_gamma_ev": 4.859, "failures": [], "structure_from_the_learned_potential": {"cubic_cell_side_angstrom": 11.251, "positions_angstrom": {"Hf": [[7.917, 3.452, 3.11], [2.31, 3.837, 10.084], [4.789, 3.838, 1.107]], "La": [[4.807, 1.309, 3.83], [4.931, 5.405, 4.218], [5.205, 5.847, 7.832], [1.524, 6.72, 6.336], [2.688, 11.173, 6.708], [0.675, 11.235, 3.374], [10.575, 4.189, 8.537], [0.052, 1.047, 10.274], [9.334, 9.424, 0.763], [7.655, 3.151, 6.6], [3.47, 6.888, 1.311], [7.666, 5.944, 0.724]], "O": [[8.696, 3.924, 1.309], [9.209, 3.985, 4.665], [3.623, 3.993, 8.517], [8.395, 10.447, 5.615], [10.087, 2.567, 6.817], [9.697, 6.246, 9.959], [3.344, 10.996, 10.264], [1.395, 2.831, 0.393], [1.536, 10.416, 8.63], [6.275, 10.089, 8.269], [0.798, 2.372, 3.302], [1.979, 8.075, 11.192], [0.919, 4.368, 6.515], [1.574, 1.887, 5.882], [3.436, 5.463, 6.275], [2.393, 7.225, 3.767], [6.58, 10.606, 3.184], [4.171, 3.17, 5.137], [4.649, 8.406, 2.768], [4.659, 8.853, 11.153], [1.171, 0.121, 1.048], [3.427, 2.389, 2.077], [9.523, 10.101, 3.126], [0.295, 8.786, 3.767], [2.824, 10.796, 4.16], [9.544, 2.709, 10.068], [8.91, 0.267, 10.969], [6.61, 5.173, 5.829], [6.826, 7.676, 7.565], [4.948, 10.362, 5.596], [6.67, 1.201, 9.978], [4.517, 0.044, 1.638], [5.914, 3.37, 2.815], [9.877, 8.123, 7.182], [10.36, 7.325, 1.402], [2.511, 8.796, 6.213], [10.078, 1.186, 4.597], [3.562, 4.996, 11.17], [0.98, 5.293, 9.816], [6.437, 3.533, 11.205], [10.037, 11.09, 8.528], [8.236, 1.571, 2.089], [5.154, 7.755, 5.422], [7.962, 0.994, 7.451], [4.073, 1.65, 7.525], [1.255, 7.753, 8.575], [1.173, 5.825, 1.342], [1.123, 2.594, 8.934], [10.828, 8.883, 10.313], [3.396, 4.806, 2.598], [7.952, 8.011, 5.014], [6.833, 6.608, 9.8], [10.313, 6.811, 4.734], [7.242, 1.939, 4.574], [4.298, 7.986, 8.766], [11.104, 10.24, 6.168], [6.257, 3.698, 8.307], [5.555, 5.75, 1.486], [7.151, 8.644, 0.688], [3.936, 2.453, 10.75], [8.239, 9.026, 9.537], [8.874, 5.483, 7.224], [0.635, 4.855, 3.783], [7.625, 5.541, 3.284]], "Zr": [[3.02, 0.878, 0.62], [2.866, 9.081, 9.724], [9.891, 8.905, 4.99], [11.167, 9.256, 8.338], [8.597, 7.105, 8.477], [8.068, 2.274, 0.091], [6.466, 9.147, 6.164], [1.693, 3.815, 2.218], [2.887, 3.356, 6.639], [0.408, 6.831, 3.073], [3.619, 8.887, 4.57], [8.38, 6.025, 5.091], [8.235, 0.308, 3.725], [11.22, 3.176, 5.025], [5.634, 9.626, 1.659], [0.277, 6.92, 10.881], [6.112, 8.517, 9.692], [7.928, 11.087, 9.087], [9.783, 0.559, 6.569], [5.131, 2.31, 9.1]]}}, "structure_relaxed_by_dft": {"cubic_cell_side_angstrom": 11.216, "positions_angstrom": {"Hf": [[7.879, 3.441, 3.106], [2.323, 3.816, 10.047], [4.795, 3.848, 1.104]], "La": [[4.784, 1.308, 3.827], [4.887, 5.392, 4.217], [5.191, 5.816, 7.829], [1.486, 6.692, 6.31], [2.65, 11.142, 6.67], [0.654, 11.21, 3.377], [10.547, 4.174, 8.515], [0.093, 1.011, 10.225], [9.33, 9.399, 0.777], [7.631, 3.149, 6.592], [3.465, 6.883, 1.313], [7.682, 5.921, 0.726]], "O": [[8.716, 3.903, 1.331], [9.174, 3.983, 4.647], [3.636, 3.97, 8.492], [8.379, 10.413, 5.611], [10.044, 2.571, 6.802], [9.675, 6.227, 9.914], [3.302, 11.003, 10.226], [1.416, 2.772, 0.37], [1.529, 10.38, 8.601], [6.247, 10.064, 8.269], [0.748, 2.37, 3.252], [1.962, 8.069, 11.185], [0.902, 4.359, 6.494], [1.524, 1.87, 5.835], [3.407, 5.438, 6.274], [2.394, 7.188, 3.777], [6.549, 10.542, 3.224], [4.101, 3.146, 5.116], [4.618, 8.407, 2.748], [4.619, 8.859, 11.113], [1.154, 0.102, 1.06], [3.407, 2.398, 2.082], [9.521, 10.101, 3.112], [0.298, 8.741, 3.741], [2.809, 10.75, 4.13], [9.541, 2.7, 10.026], [8.927, 0.266, 10.941], [6.573, 5.156, 5.826], [6.806, 7.668, 7.537], [4.906, 10.348, 5.609], [6.652, 1.178, 9.993], [4.536, 0.085, 1.623], [5.88, 3.373, 2.825], [9.902, 8.058, 7.123], [10.291, 7.277, 1.386], [2.482, 8.765, 6.206], [10.023, 1.209, 4.576], [3.557, 4.993, 11.127], [0.988, 5.261, 9.779], [6.453, 3.537, 11.199], [10.016, 11.049, 8.493], [8.164, 1.551, 2.087], [5.138, 7.742, 5.392], [7.936, 0.991, 7.436], [4.043, 1.63, 7.499], [1.244, 7.708, 8.6], [1.155, 5.786, 1.318], [1.176, 2.572, 8.868], [10.808, 8.884, 10.292], [3.385, 4.799, 2.581], [7.932, 7.996, 4.975], [6.833, 6.577, 9.757], [10.281, 6.778, 4.711], [7.206, 1.939, 4.57], [4.29, 7.938, 8.76], [11.091, 10.226, 6.124], [6.253, 3.667, 8.314], [5.553, 5.755, 1.47], [7.121, 8.656, 0.62], [3.948, 2.454, 10.733], [8.259, 8.989, 9.454], [8.853, 5.455, 7.188], [0.636, 4.842, 3.768], [7.586, 5.52, 3.276]], "Zr": [[2.996, 0.894, 0.633], [2.864, 9.053, 9.707], [9.872, 8.871, 4.982], [11.128, 9.22, 8.314], [8.566, 7.079, 8.439], [8.075, 2.259, 0.1], [6.438, 9.142, 6.132], [1.683, 3.802, 2.193], [2.845, 3.349, 6.635], [0.391, 6.798, 3.046], [3.588, 8.846, 4.551], [8.35, 6.005, 5.075], [8.197, 0.304, 3.73], [11.17, 3.169, 4.993], [5.62, 9.622, 1.646], [0.29, 6.895, 10.825], [6.106, 8.489, 9.676], [7.912, 11.056, 9.068], [9.765, 0.571, 6.55], [5.114, 2.267, 9.072]]}}, "run_times": ["melt and quench on the learned potential PET-MAD-S 1.6 (with VASP's single points, to correct its pressure), 6 runs (96 to 104 atoms): 6,979 to 11,351 s each on 4 vCPUs (AMD EPYC).", "r²SCAN+rVV10 relaxation in VASP, 6 runs (96 to 104 atoms): 414 to 982 s each on 16 vCPUs (AMD EPYC, Intel Xeon).", "r²SCAN response to a field in VASP, 4 runs (99 to 104 atoms): 2,636 to 5,887 s each on 16 vCPUs (AMD EPYC).", "r²SCAN+rVV10 force constants in VASP, 4 runs (99 to 104 atoms): 734 to 1,305 s each on 16 vCPUs (AMD EPYC).", "r²SCAN+rVV10 elastic constants in VASP, 5 runs (99 to 104 atoms): 1,178 to 2,283 s each on 16 vCPUs (AMD EPYC, Intel Xeon).", "HSE06 levels in VASP, 4 runs (99 to 104 atoms): 374 to 587 s each on 16 vCPUs (AMD EPYC, Intel Xeon).", "r²SCAN optical spectrum in VASP, 4 runs (99 to 104 atoms): 1,081 to 1,777 s each on 16 vCPUs (AMD EPYC, Intel Xeon).", "r²SCAN response to a field in VASP (again, by damped steps, as the Born charges had missed their sum rule) (101 atoms): 7,551 s on 16 vCPUs (AMD EPYC).", "r²SCAN+rVV10 elastic constants in VASP, with no result: 1,789 s on 16 vCPUs (AMD EPYC)."]}